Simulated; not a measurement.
{"formula": "LaRu2Sn2B", "space_group": "P4/mmm", "property": "plasma frequency and Fermi velocity", "method": {"name": "r²SCAN", "program": "The DFT code and BoltzTraP2 26.3.1", "known_error": "In our tests on 28 metals, its plasma frequencies missed the measured ones by 13% in the median and were mostly too high, most of all in the magnets Fe and FeSn, at 1.7 and 2.6 times the measured."}, "notes": ["BoltzTraP2 interpolated the bands from 432 irreducible k-points. The sums over the Fermi surface are at 300 K, without spin–orbit coupling. The plasma frequency is Drude's, unscreened. All electrons are taken to have one mean free path λ, which isn't calculated. Correlations that make electrons heavier are left out."], "structure": {"cell": {"a": 4.288, "c": 6.121}, "sites": [["La", "1a", 0, 0, 0], ["Ru", "2e", 0, 0.5, 0.5], ["Sn", "2h", 0.5, 0.5, 0.2324], ["B", "1b", 0, 0, 0.5]], "relaxed_in": "r²SCAN", "starting_structure": "a calculated one from the Alexandria database"}, "values": {"plasma_frequency_eV": 3.61, "rms_fermi_velocity_1e5_m_per_s": 4.99, "resistivity_times_mean_free_path_1e-16_ohm_m2": 20.2, "lowest_plasma_frequency_eV": 3.2, "highest_plasma_frequency_eV": 4.31, "resistivity_times_mean_free_path_along_best_axis_1e-16_ohm_m2": 15.0, "resistivity_times_mean_free_path_along_worst_axis_1e-16_ohm_m2": 24.4}, "ground_state": {"method": "r²SCAN", "program": "dft", "energy_above_hull_meV_per_atom": 54, "magnetic_order": "none"}, "notes_on_the_results": {"notes": ["The plasma frequency is 3.20 eV in the ab plane and 4.31 along c, with a root mean square of 3.61. On their own k-mesh, these sums have 0.38 states per eV and atom at the Fermi level.", "The resistivity times λ is 24.4 × 10⁻¹⁶ Ω m² in the ab plane and 15.0 along c, with a harmonic mean of 20.2."]}, "run_times": {"this_property": ["r²SCAN single point with band energies, 2 runs (6 atoms, 392 k-points): 14 s (bands at 75 k-points) and 16 s (bands at 180 k-points) on 4 vCPUs (Intel Xeon).", "r²SCAN single point with band energies, 3 runs (6 atoms, 392 k-points): from 10 s (bands at 432 k-points) to 14 s (bands at 320 k-points) on 16 vCPUs (Intel Xeon), summing to 36 s.", "BoltzTraP2, band interpolation and Boltzmann transport, 3 runs (6 atoms, 3 bands): from 4 s (75 irreducible k-points) to 6 s (432 irreducible k-points) on 4 vCPUs (Intel Xeon), summing to 14 s.", "Together these used 13 vCPU-minutes."]}}